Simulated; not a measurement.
{"film": "amorphous In–Zn oxide (In:Zn = 1:3)", "defect": "one added H", "series": "Added H atoms in amorphous In–Zn oxide (In:Zn = 1:3), from site to site", "method": "Plane-wave PAW DFT in our DFT code, at the one k-point (¼, ¼, ¼) and at the film's own fixed lattice. r²SCAN found the structures, with the middle of a smooth cutoff at 330 eV in the searches and then at 540 eV. HSE06, DD-PBE0 and HISS are single points at those structures, at 510 eV. DD-PBE0 has 1/ε∞ = 0.252 of exact exchange, by the film's calculated ε∞, and HISS is a double range-separated hybrid. An even number of electrons was relaxed without spin, and then tested for a lower magnetic state in r²SCAN, but in the hybrids only at saddles with a narrow gap. \"HSE06, relaxed\" is no single point, but has each structure converged again in HSE06. At each charge DFT relaxed starting structures about the site, and for a full shell that stayed there a learned potential proposed more. The lowest form at the site was taken, which needn't be the lowest in the cell. Where hops were searched, it then settled, step by step, into any lower minimum that it reaches with its electrons kept, either over less than 0.2 eV or, if that minimum is no hop away, by a way no higher than its lowest hop. Values are for the settled form unless they say otherwise. H was searched throughout one sphere, of radius 3.5 Å about an O, so its forms lie at different places. At +1 it's a hydroxyl. At −1 it was searched as H⁻ on metal, and separately as a hydroxyl beside two electrons that metals trap within 4.2 Å of the H, and a level takes the lower of those in each method unless it says otherwise. That second search mostly began by drawing two metals together as the O between them made way. It had no learned potential, hops or settling, so how fast its form arises is unknown, and charge 0 wasn't started from it. A formation energy has the Fermi level at the conduction edge, counts O from ½O₂ and H from ½H₂ at rest, and has Kumagai and Oba's correction for a charge's images. A level (q/q′) is the Fermi level at which those charges tie. Levels are counted from the same method's conduction edge in the perfect cell, with its atoms at rest, so a negative one is in the gap and a positive one in the band. That edge is at Γ, from a 2×2×2 mesh. Electrons that spread over more than a quarter of the atoms are the band's, and give no value. Atoms' shares and charges, lengths and harmonic wavenumbers are r²SCAN's. A free energy adds the ideal gas and three modes for each atom that comes or goes, and no other change in the film's vibrations or edges. To see whether the glass itself had relaxed, each full shell's form was undone, with any missing O put back in the best of up to 25 holes. A form one hop away wasn't, and may include such a gain. It's the end of one of the lowest few hops, and others may end lower. In, Ga and Zn count as bonded to O within 2.65, 2.35 and 2.5 Å, and to H within 2.45, 2.2 and 2.25. A bond to O is broken or made if it passes that by 0.15 Å on both sides. Coordinates are in Å from the O, the vacant site, the H or the middle of two H.", "film's_making": "The film is modelled by 7 cubic, periodic and stoichiometric cells of 153 atoms, with no surface and no hydrogen of their own. A learned potential cooled each from a melt, at 30 K/ps from 1,900 to 700 K, at no pressure. Most compositions were cooled more slowly, but those like this one then tend to crystallise. 3 more of this film's cells were dropped for beginning to crystallise. r²SCAN relaxed the cells to zero pressure, though a cube keeps a shear stress of about 1 GPa, and aged them: it put a vacancy (neutral, and +2) or a proton at each O, or a hydride beside each metal atom, relaxed, undid that and relaxed again, and kept any form that was over 0.04 eV lower with no O–O or metal–metal bond. A wider search can still find lower ones. A sputtered or ALD film isn't made so, and its structure may differ.", "known_errors": "At 34 sites r²SCAN's search was repeated with twice the effort and another seed. Of their 60 forms, 49 kept their energy within 0.05 eV. Seven came out lower, by up to 0.4 eV (about 30% of r²SCAN's gap), and four higher, by up to 0.75. Forms in five compositions were relaxed again in cells eight times as large, in r²SCAN at the lower cutoff and with no new search. Some bare vacancies then gave their electrons to the band, and fell by 0.4 to 1.5 eV (30% of r²SCAN's gap or more), so the small cell can hold forms that a film wouldn't. They were all three neutral ones whose filled level lay within 0.3 eV of the conduction edge, three of 13 from there to 0.7, and seven of nine at +1 within 0.6, but none of 13 deeper forms. With electrons kept at the defect, 39 levels moved by 0.05 eV (root mean square; 4% of that gap), and 81 formation energies by 0.06, but 20 others, in which more than five atoms move over 0.5 Å, by 0.18 (15%). At the same structures, 16 r²SCAN levels differed in VASP by 0.04 eV, and 40 formation energies by 0.07 (root mean squares; 3 and 5% of the gap). From each method's conduction edge, 29 levels lay on average 0.57 eV higher in r²SCAN than in the RPA with G₀W₀'s edge, and 0.40 higher in HSE06 (19 and 14% of G₀W₀'s gap). DD-PBE0's and HISS's differed from the RPA's by 2 and 5% of it (root mean squares), though their gaps are 17% wider. Those tests were made before the hydroxyl was searched at −1. With about twice the starts its energy stayed within 0.05 eV at 17 of 24 sites, fell at six, by up to 0.3 eV (about 25% of r²SCAN's gap), and rose at one, by 0.4. A site then also starts from the whole cell's other minima, which lowered about one in eight, by a median of 0.3 eV and up to 1.2. Others may be missed by as much. In cells eight times as large, 20 forms with two electrons trapped beside one H were relaxed again too. Five of the nine whose filled level lay over r²SCAN's conduction edge or within 0.3 eV of it gave them to the band, but none of 11 deeper ones. With their electrons kept, their levels moved by 0.05 eV (root mean square; 3% of r²SCAN's gap). With the hydroxyl, 13 r²SCAN levels differed in VASP by 0.02 eV (2% of the gap), and 11 lay on average 0.57 eV over the RPA's, HSE06's 0.36 over, DD-PBE0's 0.04 under and HISS's 0.06 over (19, 12, 1 and 2% of G₀W₀'s gap). The correction for images puts its whole charge at the H, which by a model of two point charges lowers its level by about 0.02 eV.", "lab_check": "We found no measured thermodynamic level or formation energy of this defect in an amorphous film, so those and their trends with composition are unchecked. r²SCAN and HSE06 make H a shallow donor in crystalline ZnO, In₂O₃ and β-Ga₂O₃, as H or muonium is observed to be, while DD-PBE0 and HISS put its (+1/−1) level 0.3 eV under β-Ga₂O₃'s conduction edge. In dense amorphous InGaZnO₄ each method makes the lowest H⁺ stabler than the lowest H⁻ up to the conduction edge, in all eight cells, and in HSE06 no neutral atom was stable at any of 58 sites, as measured carriers and muons imply. A hydroxyl beside two trapped electrons, which was searched after that check, is stabler than the cell's lowest H⁺ at the edge in one of them in DD-PBE0 and HISS, and in none in r²SCAN or HSE06. With no bar set, H⁻'s filled level there (at the 50 or so sites where it stood out from the valence band) was on average 27% shallower in HSE06 than a measured state that grows with H but may be OH's, and 3 to 6% deeper in HISS and DD-PBE0. Five of hydrogen's harmonic wavenumbers in crystalline ZnO and In₂O₃ were 5.3% from measured ones in r²SCAN (root mean square, with the stretches' anharmonicity taken out), which just misses our bar of 5%. HSE06's gap of amorphous InGaZnO₄ is 21% under measured ones, and DD-PBE0's and HISS's are 8 to 9% over.", "cell": {"atoms": "In18 Zn54 O81", "side_Å": 12.4, "film's_density_g/cm³": 6.03}, "site": "cell 5, site 72, an O that was chosen at random, apart from its cell's others", "cell's_gap_eV": {"r²SCAN": 1.01, "HSE06": 2.14, "DD-PBE0": 2.84, "HISS": 3.02, "HSE06, relaxed": 2.17}, "calculated_static_permittivity_in_the_correction": 13.3, "charges": [{"charge": "+1", "starting_structures": "58, of which 12 went to another place or bonding", "hydrogen_is": "a hydroxyl", "hydrogen": [{"nearest_O_Å": 1.019, "next_O_Å": 1.56, "between_those_O_Å": 2.57, "nearest_O's_metals": "Zn at 2.06 Å (4 O), In at 2.16 Å (5 O), In at 2.30 Å (6 O)", "Bader_charge_e": 0.62}], "from_the_chosen_site_Å": 4.35, "film's_change": {"furthest_move": "Zn by 0.64 Å", "move_over_0.5_Å": "1 Zn", "bonds_broken": "1 Zn–O"}, "atoms_within_3.5_Å_xyz": "H 0.00 0.00 0.00; O 0.09 -0.63 0.80; O 0.10 0.88 -1.28; Zn 0.21 0.96 2.10; Zn 0.77 -0.70 -2.21; In -1.37 -2.17 0.38; In 1.98 1.72 -1.02; In 1.86 -2.08 0.68; O -0.91 2.33 1.42; O 2.26 -1.40 -1.35; O 2.04 1.57 1.92; Zn -1.32 1.78 -2.41; O -3.15 -1.00 -0.04; O 0.33 -3.40 0.25", "H's_wavenumbers_cm⁻¹": [2653, 1251, 1097], "formation_energy_eV": {"r²SCAN": -1.07, "HSE06": -0.86, "DD-PBE0": -0.55, "HISS": -0.55, "HSE06, relaxed": -0.84}, "of_which_the_images'_correction_in_r²SCAN_eV": 0.12, "to_add_for_a_free_energy_eV": {"for its H, against 0.05 bar of H₂": {"100 °C": 0.43}}}, {"charge": "0", "searched_without": "any start from the hydroxyl beside trapped electrons, which with one electron may be a form too, and the lowest", "starting_structures": "2, of which 1 trapped their charge elsewhere in the film and 1 gave electrons to the conduction band", "no_form": "r²SCAN found none here, and the hybrids weren't tried."}, {"charge": "−1", "searched_as": "H⁻ on metal", "starting_structures": "45, of which 4 went to another place or bonding and 7 gave electrons to the conduction band", "hydrogen_is": "H on metal", "hydrogen": [{"nearest_O_Å": 2.446, "its_metals": "Zn at 1.63 Å (3 O), Zn at 1.68 Å (4 O)", "Bader_charge_e": -0.45}], "from_the_chosen_site_Å": 2.84, "film's_change": {"furthest_move": "O by 1.71 Å", "move_over_0.5_Å": "4 O, 2 Zn and 2 In", "bonds_broken": "1 In–O and 3 Zn–O", "bonds_made": "1 In–O and 3 Zn–O"}, "atoms_within_3.5_Å_xyz": "H 0.00 0.00 0.00; Zn -0.65 -0.49 1.41; Zn 1.47 0.05 -0.81; O 0.45 1.41 -1.95; O -1.21 1.47 2.01; Zn -1.54 1.64 -1.62; O -1.99 -1.81 0.79; O 0.69 -1.38 2.53; O 2.93 -0.34 0.55; O 1.61 -1.28 -2.21; Zn -1.39 -2.57 -0.92; Zn -0.48 3.02 0.94; O 0.42 -3.17 -0.09; O -3.26 0.66 -1.00", "H's_wavenumbers_cm⁻¹": [1823, 762, 386], "highest_filled_Kohn–Sham_level_with_over_8%_on_H,_where_near_or_over_the_valence_edge_eV": {"r²SCAN": -0.84, "HSE06": -1.84, "DD-PBE0": -2.54, "HISS": -2.66, "HSE06, relaxed": -1.88}, "formation_energy_eV": {"r²SCAN": 1.25, "HSE06": 1.27, "DD-PBE0": 0.95, "HISS": 0.96, "HSE06, relaxed": 1.23}, "of_which_the_images'_correction_in_r²SCAN_eV": 0.09}, {"charge": "−1", "searched_as": "a hydroxyl beside two trapped electrons", "starting_structures": "94, of which 1 went to another place or bonding, 70 gave electrons to the conduction band and 1 trapped their charge elsewhere in the film", "hydrogen_is": "a hydroxyl", "hydrogen": [{"nearest_O_Å": 0.967, "next_O_Å": 2.06, "between_those_O_Å": 3.02, "nearest_O's_metals": "Zn at 1.92 Å (4 O), Zn at 2.13 Å (4 O)", "Bader_charge_e": 0.57}], "trapped_electrons": {"of_the_highest_filled_level": "In with 3 O has 22% (and gains 0.72 e), Zn with 3 O has 14% (and gains 0.31 e)", "closest_of_those_metals": "In–Zn at 2.51 Å, against 2.88 in the perfect film"}, "from_the_chosen_site_Å": 3.31, "film's_change": {"furthest_move": "O by 1.99 Å", "move_over_0.5_Å": "1 O and 1 Zn", "bonds_broken": "1 In–O and 2 Zn–O", "bonds_made": "1 Zn–O"}, "atoms_within_3.5_Å_xyz": "H 0.00 0.00 0.00; O -0.58 0.70 -0.33; O 1.37 -1.27 0.87; Zn -0.30 1.27 -2.14; O -1.93 -1.66 0.29; Zn -2.60 0.17 0.09; O 0.43 1.77 1.92; Zn 1.48 0.20 2.22; Zn 2.00 -1.14 -1.37; In -0.09 -2.77 0.74; Zn 0.60 2.84 0.26; O -1.43 -0.33 -2.74; Zn -1.48 1.67 2.19; Zn -1.90 -1.93 -1.64; In 3.08 1.05 -0.80; O -0.62 3.21 -1.23", "H's_wavenumbers_cm⁻¹": [3666, 878, 650], "trapped_electrons'_Kohn–Sham_level_eV": {"r²SCAN": -0.12, "HSE06": -0.74, "DD-PBE0": -1.4, "HISS": -1.24, "HSE06, relaxed": -0.8}, "formation_energy_eV": {"r²SCAN": 1.26, "HSE06": 1.05, "DD-PBE0": 0.74, "HISS": 0.74, "HSE06, relaxed": 1.03}, "of_which_the_images'_correction_in_r²SCAN_eV": 0.08, "to_add_for_a_free_energy_eV": {"for its H, against 0.05 bar of H₂": {"100 °C": 0.44}}, "relaxed_at_+1,_in_r²SCAN_at_the_lower_cutoff": {"over_the_form_given_at_+1_eV": 0.03, "film's_furthest_atom_from_its_first_place_Å": 0.72}}], "level_(+1/−1)_from_the_conduction_edge_eV": {"r²SCAN": 1.16, "HSE06": 0.96, "DD-PBE0": 0.65, "HISS": 0.65, "HSE06, relaxed": 0.93}, "that_level_with_each_form_at_−1_eV": {"searched as H⁻ on metal": {"r²SCAN": 1.16, "HSE06": 1.07, "DD-PBE0": 0.75, "HISS": 0.76, "HSE06, relaxed": 1.04}, "searched as a hydroxyl beside two trapped electrons": {"r²SCAN": 1.17, "HSE06": 0.96, "DD-PBE0": 0.65, "HISS": 0.65, "HSE06, relaxed": 0.93}}, "stable_charge_at_the_conduction_edge,_before_any_hop": {"r²SCAN": "+1", "HSE06": "+1", "DD-PBE0": "+1", "HISS": "+1", "HSE06, relaxed": "+1"}, "those_methods_agree_on_it": true, "repeats": [{"method": "Exact exchange with RPA correlation in our DFT code, on r²SCAN's orbitals, with a screening cutoff of 200 eV and at the same k-point and structures. The program warns of so coarse a mesh, but in one InGaZnO₄ cell a 2×2×2 one moved a level and two barriers by under 0.01 eV (about 1% of a barrier). The gap and the edge are G₀W₀'s, on r²SCAN, with a 2×2×2 mesh and a screening cutoff of 100 eV, and the images' correction is r²SCAN's.", "cell's_gap_eV": 2.5, "level_(+1/−1)_with_the_first_form_at_−1,_from_the_conduction_edge_eV": 0.7}], "notes": ["At charge +1, it settled outside the places or the bonding that were searched, and the values are for where it went.", "In the first form at −1, the film doesn't go back once the defect is undone, but in r²SCAN stays 0.61 eV over where it began.", "In the second form at −1, in r²SCAN, the highest filled level lies over the conduction edge or within 0.3 eV of it, so in a larger cell the band may take its electrons.", "In the second form at −1, the film doesn't go back once the defect is undone, but in r²SCAN stays 0.10 eV over where it began."], "note_on_the_runs": "A run of rough relaxations has up to four, with the time of all and the steps of the longest.", "run_times": ["rough r²SCAN relaxations of a search, in our DFT code, 34 runs (153 to 154 atoms): 37 to 503 s each on 8 vCPUs (AMD EPYC, Intel Xeon).", "relaxations with a learned potential, and not DFT, 2 runs (154 atoms): 5 to 6 s each on one shared H100.", "r²SCAN relaxation and single point, in our DFT code, 7 runs (153 to 154 atoms): 117 to 266 s each on 8 vCPUs (AMD EPYC, Intel Xeon).", "single points in HSE06, DD-PBE0, HISS, with the search for lower states, in our DFT code, 3 runs (153 to 154 atoms): 33 to 40 s each on one H200.", "HSE06 relaxation and single point, in our DFT code, 3 runs (153 to 154 atoms): 17 to 18 s each on one H200.", "r²SCAN force constants by finite differences, in our DFT code, 3 runs (154 atoms): 114 to 270 s each on 8 vCPUs (AMD EPYC).", "the molecule H₂ in each method, in our DFT code (2 atoms): 55 s on one H200.", "rough r²SCAN relaxations of a search, in our DFT code, 27 runs (153 to 154 atoms): 128 to 2,204 s each on 4 vCPUs (AMD EPYC, Intel Xeon).", "single points in HSE06, DD-PBE0, HISS, with the search for lower states, in our DFT code (154 atoms): 1,238 s on 16 vCPUs (Intel Xeon).", "HSE06 relaxation and single point, in our DFT code (154 atoms): 326 s on 16 vCPUs (AMD EPYC).", "single point with r²SCAN, then GW, in our DFT code (153 atoms): 31 s on one H200.", "single point with r²SCAN, then the RPA, in our DFT code, 2 runs (154 atoms): 66 to 67 s each on one H200.", "single points in r²SCAN, HSE06, DD-PBE0, HISS, with the search for lower states, in our DFT code (153 atoms): 93 s on one H200.", "single points in HSE06, with the search for lower states, in our DFT code (153 atoms): 32 s on one H200."]}